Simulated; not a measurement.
{"formula": "ScGa2MoO6", "space_group": "C2/c", "property": "magnetic ground state among collinear orders", "method": {"name": "r²SCAN+U (U = 2.7 eV on Mo)", "program": "dft", "known_error": "On oxides and halides with a U in our tests, it told rightly whether a magnet has a net moment or is an antiferromagnet in 158 of 184, missed measured ordered moments by 0.3 μB on average, and gave an order to 10 of 11 that really have none. Its competing phases and elements may have used one too. Put on one zero, their energies agreed within 0.13 meV per atom in nine of ten, but about one magnetic run in fifty ended in another state."}, "notes": ["The moments are spins alone, and a site's is that within a sphere whose radius is about 0.4 of its atom's shortest bond. That holds only a third to three quarters of a 4d or 5d ion's spin.", "The gap in r²SCAN+U may be too narrow, but a U on Mo or W can also open a gap in a crystal that is really a metal."], "caution": "Some of these results are doubtful; see the notes after them.", "structure": {"cell": {"a": 9.707, "b": 9.162, "c": 5.419, "beta": 100.09}, "sites": [["Sc", "4e", 0, 0.0979, 0.25], ["Ga", "8f", 0.1907, 0.4101, 0.3021], ["Mo", "4e", 0, 0.729, 0.25], ["O", "8f", 0.1135, 0.0892, 0.6226], ["O", "8f", 0.1161, 0.2536, 0.1195], ["O", "8f", 0.1355, 0.4249, 0.6126]], "relaxed_in": "r²SCAN+U (U = 2.7 eV on Mo)", "starting_structure": "a calculated one from the Alexandria database"}, "values": {"magnetic_order": "antiferromagnetic", "kind_of_order_is_decided_in_this_method": true, "net_moment_μB_per_formula_unit": 0.0, "site_moments_μB": {"Mo": [1.78, -1.78]}, "list_of_orders": [{"order": "the ground state's order (spins opposed in all of the Mo–Mo pairs at 4.99 Å, all at 5.14 Å and none at 6.67 Å)", "energy_meV_per_magnetic_atom": -3.3}, {"order": "spins opposed in half of the Mo–Mo pairs at 4.99 Å, half at 5.14 Å and all at 6.67 Å", "energy_meV_per_magnetic_atom": -2.9}, {"order": "spins opposed in half of the Mo–Mo pairs at 4.99 Å, all at 5.14 Å and half at 6.67 Å", "energy_meV_per_magnetic_atom": -2.9}, {"order": "spins opposed in half of the Mo–Mo pairs at 4.99 Å, none at 5.14 Å and half at 6.67 Å", "energy_meV_per_magnetic_atom": -2.8}, {"order": "parallel spins", "energy_meV_per_magnetic_atom": 0}]}, "ground_state": {"method": "r²SCAN+U", "program": "dft", "energy_above_hull_meV_per_atom": 13}, "notes_on_the_results": {"notes": ["By their coarse meshes of k-points, the list's energies can be several meV off.", "Spins are opposed in all of the Mo–Mo pairs at 4.99 Å and in all at 5.14 Å. The spins form alternating (110) layers, 3.0 to 3.6 Å apart.", "This is the lowest state found from 11 collinear starts. The list's distances and energies, per Mo, are from rougher runs with fewer k-points, on the structure relaxed from parallel spins. With the full k-points, and relaxed only where that promised a gain, this state lies 3.3 meV per Mo below parallel spins. Relaxing this order promised next to no gain, so its structure is the one to which the parallel start relaxed. The list leaves out further states, from −2.8 up."]}}